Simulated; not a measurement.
{"formula": "Na5Y4Si4O16F", "space_group": "I-4", "property": "piezoelectric response", "method": {"name": "r²SCAN, from the Berry phases and stresses of strained cells, the Born charges and the vibrations at Γ, at 0 K", "program": "dft", "known_error": "In our tests of r²SCAN on three crystals like wurtzite, d₃₃ was 2 to 20% from the measured one, and a soft crystal's coefficients, or those whose electrons' and atoms' parts largely cancel, can be much further off."}, "notes": ["The coefficients are the independent ones of one domain, in Voigt's notation, with x along a and y in the plane of a and b. e is for a held strain, and d for a free crystal. Both change sign in the inverted crystal.", "The remaining notes are on the crystal's structure and ground state.", "The gap in r²SCAN is typically 20 to 30% too narrow, by our tests."], "values": {"largest_longitudinal_e_C_per_m2": 0.15, "largest_longitudinal_d_pC_per_N": 1.7, "largest_shear_d_pC_per_N": 6.8, "size_of_hydrostatic_d_pC_per_N": 0.0, "largest_longitudinal_g_mV_m_per_N": 16.7, "largest_thickness_coupling_k2_percent": 0.1, "largest_shear_thickness_coupling_k2_percent": 0.6, "largest_clamped_film_e31f_C_per_m2": 0.32, "largest_harvesting_figure_GPa": 0.83, "e_C_per_m2": {"e14": -0.07, "e15": -0.02, "e31": -0.26, "e36": -0.13}, "d_pC_per_N": {"d14": -1.2, "d15": -0.3, "d31": -2.9, "d36": -3.4}, "elastic_constants_GPa": {"C11": 183, "C12": 84.5, "C13": 73.9, "C33": 218, "C44": 54.9, "C66": 49.6, "C16": -6.9}}, "structure": {"cell": {"a": 11.556, "c": 5.401}, "sites": [["Na", "2a", 0, 0, 0], ["Na", "8g", 0.0891, 0.3946, 0.489], ["Y", "8g", 0.1154, 0.8177, 0.476], ["Si", "8g", 0.1037, 0.2471, 0.9887], ["O", "8g", 0.0338, 0.2076, 0.741], ["O", "8g", 0.0486, 0.1853, 0.2316], ["O", "8g", 0.1093, 0.3873, 0.0183], ["O", "8g", 0.2036, 0.7638, 0.0667], ["F", "2b", 0, 0, 0.5]], "relaxed_in": "r²SCAN", "starting_structure": "a calculated one from the Materials Project"}, "ground_state": {"method": "r²SCAN", "program": "dft", "energy_above_hull_meV_per_atom": 3, "magnetic_order": "none"}, "notes_on_the_results": {"notes": ["The longitudinal e is largest in size along (x, y, z) = (−0.29, 0.76, 0.58), at +0.15 C/m². Of that, −0.02 comes from the electrons with the atoms held, and +0.17 from the atoms' shifts, to which the vibration at 187 cm⁻¹ (47% O, 27% Y and 24% Na, by kinetic energy) gives +0.12.", "A plate's most nearly longitudinal thickness vibration has a coupling k² of up to 0.1%, with the plate's normal along (x, y, z) = (−0.30, 0.80, 0.52). Along it, the static permittivity with the cell held is 11.2, and the stiffness against stretching is 182 GPa. A shear thickness vibration's k² is up to 0.6%, with the normal along (x, y, z) = (0.34, 0.68, 0.65). Its motion is along (x, y, z) = (0.91, −0.42, −0.03), with an e of 0.17 C/m² in size and a stiffness at zero field of 47.8 GPa. The static permittivity along that normal is 11.9.", "In a film that its substrate holds in the plane, the transverse coefficient e₃₁,f, which is the charge on its faces for a stretch in the plane, is up to 0.32 C/m² in size, with the film's normal along (x, y, z) = (−0.17, 0.47, 0.87). With that normal, e₃₁,f is −0.32 C/m² for a stretch along (x, y, z) = (0.97, 0.23, 0.06), against +0.14 for one across that. Of the −0.32, +0.02 comes from the electrons with the atoms held, and −0.34 from the atoms' shifts, to which the vibration at 187 cm⁻¹ (47% O, 27% Y and 24% Na, by kinetic energy) gives −0.31. The harvesting figure e₃₁,f²/ε is up to 0.83 GPa, with the normal along (x, y, z) = (−0.20, 0.56, 0.81), where e₃₁,f is 0.31 C/m² in size and the film's relative permittivity is 13.2.", "In size, the largest longitudinal d is 1.7 pC/N, along (x, y, z) = (−0.29, 0.76, 0.58). The largest voltage coefficient g of a plate with electrodes on its faces, which is d over the free crystal's permittivity, both along its normal, is 16.7 mV m/N, along (x, y, z) = (−0.30, 0.80, 0.52). The largest shear coefficient of any cut is 6.8 pC/N in size, with the field along c, and the shear in the plane normal to the field. The crystal isn't polar, so an equal pressure on all sides gives no polarisation."]}, "run_times": {"this_property": ["r²SCAN DFPT Γ-point phonons, permittivity and Born charges with their ground state (30 atoms, 24 k-points, further k-points of its own for the field's response): 68 s on 16 vCPUs (AMD EPYC).", "r²SCAN single point with Berry-phase polarisation, 5 runs (30 atoms, 5×5×5 k-mesh): 13 to 31 s each on 16 vCPUs (AMD EPYC), summing to 1.8 min.", "Together these used 47 vCPU-minutes."]}}